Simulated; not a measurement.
{"formula": "UPd2Ge2", "space_group": "I4/mmm", "property": "relaxed structure and formation energy", "method": {"name": "r²SCAN", "program": "dft", "known_error": "On compounds of Pa to Cm in our tests, with or without rVV10, it missed over 50 measured formation enthalpies by 0.07 to 0.08 eV per atom and 147 volumes by 2.2% on average."}, "notes": ["A learned potential took the relaxation's first steps, and DFT finished it. No distortion of lower symmetry was looked for, except any that an order of spins or orbitals brings, so the crystal may be unstable against one.", "The values with spin–orbit coupling rest on a further run, with no atom moved and the spins started along c. All the others leave it out. With Pa to Cm we haven't tested the coupling's effect on the formation energy, which can differ much between functionals.", "The hull is built from a list of measured and predicted phases of these elements, in the same method. Most of those were relaxed by a learned potential and then loosely by DFT, which in a few left the potential's cell as it was.", "In our tests the cohesive energies of 22 transition metals missed by 0.4 eV per atom on average, and a compound carries its elements' errors in proportion.", "In our tests the cohesive energies of Th to Cm missed by up to 1 eV per atom.", "The states at the Fermi level are averaged over about 0.1 eV.", "Our list of phases has no other structure of this formula, so none was compared.", "A partly filled 5f shell has several states in r²SCAN, and a calculation can end in one that is up to 0.1 eV per atom above the lowest, with another gap and another ranking of the magnetic orders. In our tests, r²SCAN's volumes for metals with moments on uranium ran from 4% too small to 7% too large.", "The moments on uranium are the spins alone, without the orbital moment, which opposes the spin and is usually as large or larger. The real moments on uranium, and their order, may be quite different, and in many such metals they vanish.", "Uranium has no stable isotope, so this crystal is radioactive.", "DFT can miss strong correlation in the 5f bands of uranium, so the real states at the Fermi level may be quite different.", "r²SCAN can give a metal moments that are too large, or that the real one lacks, and can choose the wrong order."], "caution": "Some of these results are doubtful; see the notes after them.", "values": {"formation_energy_eV_per_atom": -0.599, "energy_above_hull_meV_per_atom": 0, "cohesive_energy_eV_per_atom": 4.88, "band_gap_eV": 0.0, "states_at_fermi_level_per_eV_per_atom": 0.66, "unenhanced_sommerfeld_coefficient_mJ_per_K2_per_mol_of_atoms": 1.56, "density_g_per_cm3": 10.69, "volume_Å3_per_atom": 18.52, "magnetic_order": "antiferromagnetic", "kind_of_order_is_decided_in_this_method": true, "net_moment_μB_per_formula_unit": 0.0, "formation_energy_with_spin_orbit_eV_per_atom": -0.588, "band_gap_with_spin_orbit_eV": 0.0, "states_at_fermi_level_with_spin_orbit_per_eV_per_atom": 0.73, "dimensions_of_bonding": 3, "is_polar": false, "nearest_neighbours_Å": {"Ge–Ge": 2.44, "Pd–Ge": 2.52, "U–Ge": 3.22}, "neighbours": {"U": "8 Ge at 3.22 Å and 8 Pd at 3.36 Å", "Pd": "4 Ge at 2.52 Å, 4 Pd at 2.98 Å and 4 U at 3.36 Å", "Ge": "1 Ge at 2.44 Å, 4 Pd at 2.52 Å and 4 U at 3.22 Å"}, "lowest_mixture_of_other_formulas": [{"formula": "UPdGe", "space_group": "Pnma", "share_of_atoms": 0.6, "formation_energy_eV_per_atom": -0.66, "structure_is_from": "the Materials Project"}, {"formula": "PdGe", "space_group": "Pnma", "share_of_atoms": 0.4, "formation_energy_eV_per_atom": -0.418, "structure_is_from": "the Materials Project"}], "energy_above_that_mixture_meV_per_atom": -36}, "structure": {"cell": {"a": 4.209, "c": 10.454}, "sites": [["U", "2a", 0, 0, 0], ["Pd", "4d", 0, 0.5, 0.25], ["Ge", "4e", 0, 0, 0.3831]], "relaxed_in": "r²SCAN", "before_relaxation": {"source": "a calculated one from the Materials Project", "space_group": "I4/mmm", "cell": {"a": 4.172, "c": 10.598}, "sites": [["U", "2a", 0, 0, 0], ["Pd", "4d", 0, 0.5, 0.25], ["Ge", "4e", 0, 0, 0.3855]]}}, "measured": ["The measured magnetic order is antiferromagnetic, a longitudinal wave with k = (0, 0, 0.748), at 4.2 K, by neutron diffraction, on a polycrystal (Ptasiewicz-Bak, Journal of Physics F: Metal Physics, 1981).", "The measured Néel temperature is 140 K, by neutron diffraction, on a polycrystal (Ptasiewicz-Bak, Journal of Physics F: Metal Physics, 1981).", "The measured direction of the moments is along c, at 4.2 K, by neutron diffraction, on a polycrystal (Ptasiewicz-Bak, Journal of Physics F: Metal Physics, 1981).", "A real order can be non-collinear, or repeat over a longer distance than any of the few arrangements that are calculated."], "notes_on_the_results": {"notes": ["The formation energy is relative to α-U, fcc Pd (ferromagnetic in r²SCAN, unlike the real metal; the moments lower it by about 10 meV per atom) and diamond Ge.", "The relaxed crystal is itself among the listed phases, one from the Materials Project, and the Materials Project or the COD lists a sample in its space group.", "In its magnetic order, a distortion strains the crystal by up to 0.8% and shifts atoms by up to 0.02 Å, which is averaged out in the structure that is given."]}, "run_times": {"relaxation_and_ground_state": ["r²SCAN single point, 10 runs: from 9 s (5 atoms, 128 k-points, spin-polarised) to 3.4 min (10 atoms, 288 k-points, spin-polarised, light settings) on 4 vCPUs, summing to 8.4 min.", "r²SCAN relaxation, 2 runs (spin-polarised): 57 s (5 atoms, 400 k-points, 6 steps) and 3.6 min (10 atoms, 240 k-points, 5 steps) on 4 vCPUs (AMD EPYC).", "r²SCAN single point with band energies (10 atoms, 480 k-points, bands at 314 k-points, spin-polarised): 2.6 min on 4 vCPUs (AMD EPYC).", "r²SCAN single point with density of states (10 atoms, 108 k-points, 864-point k-mesh for the density of states, spin-polarised): 66 s on 4 vCPUs (Intel Xeon 6975P-C).", "r²SCAN+SOC single point with density of states (10 atoms, 108 k-points, 864-point k-mesh for the density of states): 5.4 min on 16 vCPUs (AMD EPYC).", "Together these used 2.6 vCPU-hours."]}}